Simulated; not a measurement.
{"formula": "KAg11V4O16", "space_group": "Pbca", "property": "an insulator's band gap by Slater's half-occupation idea, a semilocal stand-in for GW", "method": {"name": "the DFT-1/2 method, starting from the crystal as relaxed in r²SCAN", "program": "VASP 6.6.1; Quantum ESPRESSO 7.5 for the free atoms' tabulated potentials", "run_in": "PBEsol-1/2", "in_general": "Ferreira, Marques and Teles's method (2008) adds to PBEsol the change in an atom's potential on losing half an electron, cut off to give the widest gap. It is self-consistent, without spin–orbit coupling. Against Tran and Blaha's measured gaps (2017), ours average 0.3 eV too wide for 32 semiconductors (at worst 1.0), and too narrow for five wide-gap oxides (0.5), seven wide-gap halides (1.0), and copper(I) oxide and halides (0.9). Quantum ESPRESSO's atomic code gives that change in the potential, and VASP the levels. Our own scripts trim the change, add it to the PAW data, choose the shells and radii, and find the band edges.", "caveats": ["Its base functional and its rule for d shells were kept here partly because the alternatives overshot measured gaps further, and this crystal may have been among those compared."]}, "notes": ["In plain PBEsol, the valence top's projection on the atoms' orbitals is 57% Ag d and 40% O p. Half an electron was taken from each of Ag 4d and O 2p."], "structure": {"cell": {"a": 10.421, "b": 16.594, "c": 10.612}, "sites": [["K", "4a", 0, 0, 0], ["Ag", "4b", 0, 0, 0.5], ["Ag", "8c", 0.0245, 0.1365, 0.276], ["Ag", "8c", 0.0307, 0.6348, 0.7913], ["Ag", "8c", 0.2106, 0.625, 0.9903], ["Ag", "8c", 0.2113, 0.1227, 0.4732], ["Ag", "8c", 0.2459, 0.2441, 0.7611], ["V", "8c", 0, 0.231, 0.9837], ["V", "8c", 0.2401, 0.003, 0.7346], ["O", "8c", 0.0825, 0.6667, 0.4237], ["O", "8c", 0.0804, 0.0005, 0.6851], ["O", "8c", 0.089, 0.2066, 0.5826], ["O", "8c", 0.1042, 0.1786, 0.8884], ["O", "8c", 0.106, 0.714, 0.1145], ["O", "8c", 0.181, 0.0797, 0.1761], ["O", "8c", 0.1869, 0.5876, 0.6762], ["O", "8c", 0.2429, 0.0032, 0.8969]], "relaxed_in": "r²SCAN", "starting_structure": "a measured one from the Crystallography Open Database"}, "values": {"band_gap_in_PBEsol-1/2_in_eV": 2.09, "excess_of_the_least_direct_gap_over_the_band_gap_in_PBEsol-1/2_in_eV": 0}, "notes_on_the_results": {"notes": ["Band gap in PBEsol-1/2, by VASP, on the structure that r²SCAN gave: 2.09 eV, direct, at Γ.", "The radii were scanned on a coarser k-mesh, where plain PBEsol gives a gap of 0.81 eV. Each shell was scanned with the other kept shells corrected. With Ag 4d's potential cut off at 1.08, 1.26 and 1.48 Å, the gap is 2.01, 2.09 and 2.00 eV, against 1.18 without it, so 1.26 Å was taken. With O 2p's potential cut off at 1.18, 1.38 and 1.62 Å, the gap is 2.01, 2.09 and 2.00 eV, against 1.22 without it, so 1.37 Å was taken, at the peak of a curve through those.", "With the correction, the projection is 61% Ag d and 36% O p at the valence top, and 36% V d, 20% Ag s, 18% Ag d and 13% O p at the conduction bottom.", "Band gap in r²SCAN itself, by our DFT code in the ground state: 1.17 eV, direct, at a point near k = (0, 0.33, 0). Here k is in the reciprocal axes of the conventional cell."]}, "run_times": {"this_calculation": ["VASP, PBEsol-1/2 ground state and band-edge search, with the coarser runs that choose the correction (128 atoms, 8 k-points): 18 h on 60 vCPUs (AMD EPYC)."]}}